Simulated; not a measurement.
{"formula": "BaSr2Au4", "space_group": "Immm", "property": "electric field gradients and quadrupole couplings", "method": {"name": "r²SCAN", "program": "dft", "known_error": "These runs use's own PAW data, which differ from the ground state's."}, "notes": ["The gradients are for atoms at rest. Vzz is the tensor's principal value of largest size. A coupling is the size of eQVzz/h, for the isotope's tabulated quadrupole moment Q (Stone, IAEA, INDC(NDS)-0833, 2021). A site's number counts its element's sites in the structure's order.", "Spin–orbit coupling is left out, which can move the gradients at and beside Au. In our tests it moved some heavy elements' by next to nothing, and Bi's in Bi₂Se₃ by over half."], "caution": "Some of these results are doubtful; see the notes after them.", "structure": {"cell": {"a": 4.285, "b": 4.648, "c": 20.488}, "sites": [["Ba", "2a", 0, 0, 0], ["Sr", "4j", 0.5, 0, 0.3147], ["Au", "4i", 0, 0, 0.4308], ["Au", "4j", 0.5, 0, 0.1536]], "relaxed_in": "r²SCAN", "starting_structure": "a guess, made by putting other elements into another crystal's structure, and relaxing or resizing it with learned potentials"}, "values": {"sites": {"Ba": {"Vzz_1e21_V_per_m2": 2.79, "asymmetry": 0.02, "isotope": "137Ba", "quadrupole_coupling_size_MHz": 15.9, "highest_NQR_line_MHz": 7.95}, "Sr": {"Vzz_1e21_V_per_m2": -1.16, "asymmetry": 0.64, "isotope": "87Sr", "quadrupole_coupling_size_MHz": 8.53, "highest_NQR_line_MHz": 1.37}, "Au1": {"Vzz_1e21_V_per_m2": 23.0, "asymmetry": 0.55, "Vzz_axis": "along a", "isotope": "197Au", "quadrupole_coupling_size_MHz": 304, "highest_NQR_line_MHz": 160}, "Au2": {"Vzz_1e21_V_per_m2": 16.6, "asymmetry": 0.07, "Vzz_axis": "along a", "isotope": "197Au", "quadrupole_coupling_size_MHz": 219, "highest_NQR_line_MHz": 110}}}, "ground_state": {"method": "r²SCAN", "program": "dft", "energy_above_hull_meV_per_atom": 0, "magnetic_order": "none"}, "notes_on_the_results": {"notes": ["By Löwdin's projections in the DFT code, Au1's d orbitals hold 9.73 electrons, and dxy + dx²−y² − (dxz + dyz)/2 − dz² is 0.00, with z along the axis of Vzz; Au2's d orbitals hold 9.72 electrons, and dxy + dx²−y² − (dxz + dyz)/2 − dz² is −0.01, with z along the axis of Vzz. These counts move charge from anions to cations, so they compare only between sites with like neighbours, and to about 0.03 electron. A positive imbalance makes Vzz more positive, but uneven p orbitals, which aren't counted, often outweigh it.", "The gradient at Au1 and Au2 is less sure than the known error says. Those of linear gold(I) were 11 to 38% too small, and those of square-planar gold(III) up to 1.9 mm/s off, most of all where the measured one is near zero.", "At Ba and Sr, a coarser mesh of k-points may change the gradient by up to a quarter, or by 0.04 × 10²¹ V/m² where it is small."]}, "run_times": {"this_property": ["r²SCAN single point with electric field gradients (7 atoms, 1,920 k-points): 76 s on 4 vCPUs (Intel Xeon).", "r²SCAN single point with electric field gradients on a coarser k-mesh as a check (7 atoms, 1,125 k-points): 2.3 min on 4 vCPUs (Intel Xeon).", "r²SCAN single point (7 atoms, 432 k-points): 35 s on 4 vCPUs (AMD EPYC).", "Together these used 17 vCPU-minutes."]}}